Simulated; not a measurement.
{"formula": "Tl2Sc2ZrSe6", "space_group": "C2/m", "property": "band gap", "method": {"name": "HSE06, without phonons or spin–orbit coupling, but for the values that name the coupling", "program": "dft", "known_error": "In our tests on 150 semiconductors to which it gave 1 to 4 eV, HSE06 missed the measured gap by 0.3 eV on average, and was up to about 1 eV too narrow in ionic ones."}, "notes": ["The change that spin–orbit coupling makes to the gap is from HSE06 made self-consistent with it.", "In our tests on 16 gaps under 4 eV, HSE06 with the coupling was 0.2 eV narrower than measured on average, and it can be 1 eV narrower in an ionic crystal.", "Coordinates of k are in the reciprocal axes of the conventional cell."], "structure": {"cell": {"a": 6.696, "b": 11.621, "c": 8.051, "beta": 106.19}, "sites": [["Tl", "4g", 0, 0.166, 0], ["Sc", "4h", 0, 0.3321, 0.5], ["Zr", "2c", 0, 0, 0.5], ["Se", "4i", 0.2676, 0, 0.3023], ["Se", "8j", 0.233, 0.1647, 0.6976]], "relaxed_in": "r²SCAN+rVV10", "starting_structure": "a calculated one from the Alexandria database"}, "values": {"band_gap_eV": 1.31, "gap_type": "indirect", "valence_top_at": "zone-boundary point k = (0, 0, 0.5)", "conduction_bottom_at": "zone-boundary point k = (0.5, 0.5, 0)", "least_direct_gap_eV": 1.97, "least_direct_gap_at": "zone-boundary point k = (0, 0, 0.5)", "band_gap_with_spin_orbit_eV": 1.23, "least_direct_gap_with_spin_orbit_eV": 1.89}, "ground_state": {"method": "r²SCAN+rVV10", "program": "dft", "energy_above_hull_meV_per_atom": 1, "band_gap_eV": 0.94, "band_gap_with_spin_orbit_eV": 0.87, "magnetic_order": "none"}, "run_times": {"this_property": ["HSE06 single point with band energies, 2 runs (11 atoms): 16 s (18 k-points, bands at 1 k-point) and 34 s (48 k-points, bands at 5 k-points) on 16 vCPUs (Intel Xeon).", "HSE06+SOC single point with band energies (11 atoms, 18 k-points, bands at 1 k-point): 71 s on 32 vCPUs (Intel Xeon).", "Together these used 51 vCPU-minutes."]}}